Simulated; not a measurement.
{"formula": "Hf6Zr2N", "space_group": "Fm-3m", "property": "orbital make-up of the electronic states", "method": {"name": "r²SCAN, with Löwdin's projections of the states", "program": "our DFT code", "known_error": "In our tests on 61 crystals, our DFT code and VASP agreed within 0.05 eV on a centre and 1 point on a share nine times in ten, but another choice of orbitals often changes a share by 10 to 60% of itself, and typically moves a centre by 0.1 eV, or by 0.3 for an early metal's d and 0.7 for a metal's p."}, "notes": ["Our DFT code projects the states on free atoms' orbitals, made orthogonal by Löwdin's method, and our own script averages over energy, so counts and shares are approximate.", "A shell's centre is the mean energy of the middle 80% of its filled states, over all its element's atoms, and its marks are the means around their 10% and 90% points. Its count includes its share of the bonds, so a formally empty shell has one too.", "What a shell has below the lowest energy that is counted, as in the 2s bands of N, O and F, is left out, so its count can be short.", "Energies are from the Fermi level, and states are counted down to −12 eV. A shell may have gaps between its marks, so its centre is a mean and needn't be a level. Weight in a distant band can pull a mark far out, and the centre too.", "Densities of states are of both spins, and are converged to about 5%, except beside narrow peaks and in dips. Those at the Fermi level are averaged over about 0.1 eV, so beside a steep edge they take in its tail.", "The rest of the states lies in shells that aren't named, such as most elements' outer s, or in no orbital, as between the atoms. Most metals' empty p shells aren't projected on, so their neighbours' counts and shares take in part of that weight.", "These states are calculated without spin–orbit coupling, which would split Hf 5d."], "values": {"filled_shells": {"Hf 5d": {"electrons_per_atom": 2.9, "centre_eV": -1.64, "lower_mark_eV": -4.3, "upper_mark_eV": -0.3}, "Zr 4d": {"electrons_per_atom": 3.1, "centre_eV": -1.33, "lower_mark_eV": -2.9, "upper_mark_eV": -0.2}, "N 2p": {"electrons_per_atom": 4.1, "centre_eV": -5.14, "lower_mark_eV": -6.1, "upper_mark_eV": -2.2}}, "states_at_the_fermi_level_per_eV_per_atom": 0.95, "mean_states_per_eV_per_atom_in_ranges_from_the_fermi_level": {"−1.5 to 0 eV": 1.01, "−0.3 to 0 eV": 1.04, "0 to 0.3 eV": 0.96, "0 to 1.5 eV": 0.92}, "shares_at_the_fermi_level_percent": {"Hf 5d": 56, "Zr 4d": 26, "N 2p": 1, "the rest": 17}, "states_at_the_fermi_level_per_eV_per_atom_of_its_element": {"Hf 5d": 0.8, "Zr 4d": 1.11, "N 2p": 0.046}}, "structure": {"cell": {"a": 9.01}, "sites": [["Hf", "24e", 0.2503, 0, 0], ["Zr", "8c", 0.25, 0.25, 0.25], ["N", "4a", 0, 0, 0]], "relaxed_in": "r²SCAN", "starting_structure": "a calculated one from the Alexandria database"}, "ground_state": {"method": "r²SCAN", "program": "our DFT code", "energy_above_hull_meV_per_atom": 97, "magnetic_order": "none"}, "notes_on_the_results": {"notes": ["Within 1.5 eV of the Fermi level the density of states, per eV and atom and averaged over about 0.1 eV, is highest (1.31) at the lower end of that range. Within 1.5 eV of the Fermi level it is lowest (0.74) at +1.35 eV."]}, "run_times": {"this_property": ["Our DFT code, r²SCAN single point with density of states (9 atoms, 7×7×7 k-mesh, 13×13×13 k-mesh for the density of states): 39 s on 4 vCPUs (AMD EPYC)."]}}